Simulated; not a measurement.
{"formula": "In2VO5", "space_group": "Pna2_1", "property": "relaxed structure and formation energy", "method": {"name": "r²SCAN+U (U = 1 eV on V)", "program": "dft", "known_error": "On oxides and halides with a U in our tests, it missed measured formation enthalpies by 0.03 eV per atom and volumes by 1% on average. Its competing phases and elements may have used any of our builds. Put on one zero, their energies agreed within 0.13 meV per atom in nine of ten, but about one magnetic run in fifty ended in another state."}, "notes": ["A learned potential took the relaxation's first steps, and DFT finished it. No distortion of lower symmetry was looked for, except any that an order of spins or orbitals brings, so the crystal may be unstable against one.", "The hull is built from a list of measured and predicted phases of these elements, in the same method. Most of those were relaxed by a learned potential and then loosely by DFT, which in a few left the potential's cell as it was.", "The energies of the metals with a U, and of O₂, F₂ and Cl₂, each have a shift that is fitted to measured formation enthalpies.", "A label such as In1 counts that element's sites, in the structure's order.", "The formation energy is relative to tetragonal In, V's fitted energy and O₂'s fitted energy.", "In our tests on six oxides and oxyhalides of Ti or V with one d electron, the gap in r²SCAN with a U was 0.1 to 0.7 eV too narrow in three, but about 0.8 too wide in the three whose measured gaps are only 0.1 to 0.2 eV.", "r²SCAN+U can choose the wrong magnetic order, or give one to a crystal that really has none.", "A U can give moments to a compound with one d electron that really has none, as it does the metal SrVO₃, and VO₂, whose ions really pair.", "With a U, an order of the d orbitals can distort a crystal far more than it really does."], "caution": "Some of these results are doubtful; see the notes after them.", "values": {"formation_energy_eV_per_atom": -2.137, "energy_above_hull_meV_per_atom": 0, "band_gap_eV": 0.78, "gap_is_direct": false, "least_direct_gap_eV": 1.15, "density_g_per_cm3": 6.39, "volume_Å3_per_atom": 11.71, "magnetic_order": "ferromagnetic", "kind_of_order_is_decided_in_this_method": false, "net_moment_μB_per_formula_unit": 1.0, "dimensions_of_bonding": 3, "is_polar": true, "nearest_neighbours_Å": {"V–O": 1.74, "In–O": 2.11}, "neighbours": {"In1": "6 O (1 at 2.19, 4 at 2.22 and 1 at 2.23 Å) [InO₆ octahedron, angles 78 to 103°; 1 more O at 2.97 Å]", "In2": "6 O at 2.11 to 2.24 Å [InO₆ octahedron, angles 77 to 104°]", "V": "6 O at 1.74 to 2.25 Å [VO₆ octahedron, uneven bonds, angles 72 to 111°]", "O1": "4 In at 2.11 to 2.23 Å", "O2": "3 V (1 at 1.74, 1 at 1.88 and 1 at 2.25 Å, the nearest two 146° apart)", "O3 and O4": "1 V at 2.02 Å and 3 In at 2.19 to 2.22 Å", "O5": "1 V at 1.78 Å and 2 In at 2.20 and 2.24 Å"}, "shortest_distances_of_other_pairs_Å": {"V–V": 3.27, "In–In": 3.34, "In–V": 3.56}, "lowest_mixture_of_other_formulas": [{"formula": "In2O3", "space_group": "Ia-3", "share_of_atoms": 0.536, "formation_energy_eV_per_atom": -1.94, "structure_is_from": "the Materials Project"}, {"formula": "V5O9", "space_group": "P-1", "share_of_atoms": 0.25, "formation_energy_eV_per_atom": -2.498}, {"formula": "InVO4", "space_group": "Cmcm", "share_of_atoms": 0.214, "formation_energy_eV_per_atom": -2.21, "structure_is_from": "the Materials Project"}], "energy_above_that_mixture_meV_per_atom": 0}, "measured": ["Measured at an unlisted temperature, in space group Pnma: a = 7.232 Å, b = 3.468 Å and c = 14.820 Å (Senegas et al., Acta Crystallographica B 31, 1614, 1975; COD 2106725). The relaxed volume is 0.8% larger. The relaxed crystal is less symmetric than the measured one: its cell's shape differs by strains of up to 0.6%, and its atoms are displaced by up to 0.08 Å.", "Measured on In2VO5 (Pnma): density 6.52 g/cm³ (single crystal, measured density).", "Measured on VIn2O5 (Pnma): volume 11.62 Å³/atom (diffraction)."], "structure": {"cell": {"a": 7.264, "b": 14.917, "c": 3.458}, "sites": [["In", "4a", 0.1, 0.0836, 0], ["In", "4a", 0.1711, 0.7398, 0.0025], ["V", "4a", 0.1078, 0.423, 0.9766], ["O", "4a", 0.0621, 0.1758, 0.5017], ["O", "4a", 0.0686, 0.4531, 0.4974], ["O", "4a", 0.1269, 0.6499, 0.4986], ["O", "4a", 0.1554, 0.9944, 0.4991], ["O", "4a", 0.2395, 0.3224, 0.0089]], "relaxed_in": "r²SCAN+U (U = 1 eV on V)", "before_relaxation": {"source": "a measured one from the Crystallography Open Database", "space_group": "Pnma", "cell": {"a": 7.232, "b": 3.468, "c": 14.82}, "sites": [["In", "4c", 0.0983, 0.25, 0.084], ["In", "4c", 0.1693, 0.25, 0.7377], ["V", "4c", 0.1094, 0.25, 0.4233], ["O", "4c", 0.24, 0.25, 0.3228], ["O", "4c", 0.345, 0.25, 0.4959], ["O", "4c", 0.371, 0.25, 0.1492], ["O", "4c", 0.433, 0.25, 0.9531], ["O", "4c", 0.439, 0.25, 0.677]]}}, "notes_on_the_results": {"notes": ["The crystal's relaxation began in space group Pnma with 32 atoms in the primitive cell, and didn't keep that symmetry.", "Through its 6 O, In1 shares edges with 6 In, and corners with 2 In (In–O–In 118°) and 4 V. Through its 6 O, In2 shares edges with 4 In, and corners with 4 In (In–O–In 117 to 118°) and 4 V. Through its 6 O, V shares edges with 2 V, and corners with 8 In and 2 V (V–O–V 146°).", "No other structure of this formula was found to lie lower.", "The magnetic order is undecided, since the lowest states are too close to rank with confidence.", "The gap depends on the order: in r²SCAN+U and on the same k-points, another state, with opposed spins and no net moment, has a gap that is 0.10 eV wider.", "Occupations of the d shells' natural orbitals, out of 1 for each spin, with U = 1 eV on V: V, majority 0.96, 0.33, 0.31, 0.27, 0.22 and minority 0.30, 0.28, 0.20, 0.17, 0.11.", "The electrons with a U may settle in several states, and this is the lowest that a search found in this cell. The orbitals with a U have less symmetry than the starting structure, and the atoms were free to follow.", "The band gap is indirect, from a point near k = (0, 0, 0.44) to a point near k = (0.29, 0, 0). Both edges of the gap belong to the majority spin. The least direct gap within one spin lies at a point near k = (0, 0, 0.4). Here k is in the reciprocal axes of the conventional cell."]}, "run_times": {"relaxation_and_ground_state": ["The learned potential PET-OMat, first guess at the structure, which DFT may not use (32 atoms): 11 s on 4 vCPUs (AMD EPYC).", "r²SCAN+U single point, 8 runs (32 atoms): from 31 s (16 k-points, spin-polarised, light settings) to 5.8 min (128 k-points, spin-polarised) on 4 vCPUs, summing to 13 min.", "r²SCAN+U single point, 12 runs (spin-polarised, light settings): from 24 s (32 atoms, 56 k-points) to 67 s (64 atoms, 28 k-points) on 16 vCPUs (AMD EPYC), summing to 7.8 min.", "r²SCAN+U search for the lowest filling of the orbitals, 3 runs (32 atoms, 10 k-points, spin-polarised, light settings): 19 s to 6.7 min each on 4 vCPUs (AMD EPYC), summing to 7.9 min.", "r²SCAN+U relaxation, 4 runs (32 atoms, spin-polarised): from 40 s to 55 s (both of those: 108 k-points, 2 steps) on 16 vCPUs (AMD EPYC), summing to 3.3 min.", "r²SCAN+U relaxation (32 atoms, 56 k-points, spin-polarised, 5 steps): 7 s on one H100 GPU.", "r²SCAN+U relaxation (32 atoms, 56 k-points, spin-polarised, 2 steps): 2.9 min on 4 vCPUs (Intel Xeon 6975P-C).", "r²SCAN+U single point with band energies (32 atoms, 108 k-points, bands at 103 k-points, spin-polarised): 2.2 min on 16 vCPUs (Intel Xeon).", "r²SCAN+U single point with band energies (32 atoms, 108 k-points, bands at 27 k-points, spin-polarised): 5 s on one H100 GPU.", "Together these used 5.1 vCPU-hours and 12 s of an H100."]}}